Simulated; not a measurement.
{"formula": "Ba3PaTi2O9", "space_group": "P-3m1", "property": "plasma frequency and Fermi velocity", "method": {"name": "r²SCAN", "program": "The DFT code and BoltzTraP2 26.3.1", "known_error": "In our tests on 28 metals, its plasma frequencies missed the measured ones by 13% in the median and were mostly too high, most of all in the magnets Fe and FeSn, at 1.7 and 2.6 times the measured."}, "notes": ["BoltzTraP2 interpolated the bands from 306 irreducible k-points. The sums over the Fermi surface are at 300 K, without spin–orbit coupling. The plasma frequency is Drude's, unscreened. All electrons are taken to have one mean free path λ, which isn't calculated. Correlations that make electrons heavier are left out.", "In reality an actinide's 5f bands are much changed by spin–orbit coupling and by correlation, which are left out, so these figures are only a rough guide wherever those bands reach the Fermi level.", "These are the figures of the magnetic order that is given, and can change much with that order.", "The remaining notes are on the crystal's structure and ground state.", "Few compounds of Pa have been made, so a missing competing phase is likelier than usual.", "Without a U, r²SCAN can turn an insulating oxide or halide with moments into a metal.", "r²SCAN can give a metal moments that are too large, or that the real one lacks, and can choose the wrong order."], "caution": "The crystal's structure or ground state is in some doubt; see the notes after the results.", "values": {"plasma_frequency_eV": 1.54, "rms_fermi_velocity_1e5_m_per_s": 2.34, "resistivity_times_mean_free_path_1e-16_ohm_m2": 50.5, "lowest_plasma_frequency_eV": 0.7, "highest_plasma_frequency_eV": 1.82, "resistivity_times_mean_free_path_along_best_axis_1e-16_ohm_m2": 36.3, "resistivity_times_mean_free_path_along_worst_axis_1e-16_ohm_m2": 233, "spin_polarisation_of_current_percent": 100}, "structure": {"cell": {"a": 5.84, "c": 7.218}, "sites": [["Ba", "1a", 0, 0, 0], ["Ba", "2d", "1/3", "2/3", 0.3188], ["Pa", "1b", 0, 0, 0.5], ["Ti", "2d", "1/3", "2/3", 0.8504], ["O", "3e", 0.5, 0, 0], ["O", "6i", 0.1728, 0.8272, 0.678]], "relaxed_in": "r²SCAN", "starting_structure": "a calculated one from the Alexandria database"}, "ground_state": {"method": "r²SCAN", "program": "dft", "energy_above_hull_meV_per_atom": 0, "magnetic_order": "ferromagnetic", "kind_of_order_is_decided_in_this_method": false}, "notes_on_the_results": {"notes": ["The plasma frequency is 1.82 eV in the ab plane and 0.70 along c, with a root mean square of 1.54.", "The resistivity times λ is 36.3 × 10⁻¹⁶ Ω m² in the ab plane and 233 along c, with a harmonic mean of 50.5.", "The mean plasma frequency is 1.54 eV for the majority spin and 0.00 eV for the minority spin, which add in squares. In these sums the two spins have 0.23 and 0.00 states per eV and atom. With one relaxation time, the current's spin polarisation is 100%, in favour of the majority spin.", "The remaining notes are on the crystal's structure and ground state.", "The magnetic order is undecided, since the lowest states are too close to rank with confidence.", "The Ti ions lie on a symmetry axis and, by a rough count from the net moment, may have their d level partly filled, and no run started from a Jahn–Teller distortion that alternates from ion to ion. So r²SCAN could have missed a gap that needs such a distortion, or an order of the orbitals or charges.", "The ground state's Fermi level lies about 0.3 eV above a gap of about 2.8 eV, with 1 electron between them for every 15 atoms."]}, "run_times": {"this_property": ["r²SCAN single point with band energies, 5 runs (15 atoms, 486 k-points, spin-polarised): from 26 s (bands at 55 k-points) to 58 s (bands at 320 k-points) on 16 vCPUs (Intel Xeon), summing to 3.1 min.", "BoltzTraP2, band interpolation and Boltzmann transport, 3 runs (15 atoms, 6 bands): from 2 s (55 irreducible k-points) to 2 s (306 irreducible k-points) on 4 vCPUs (AMD EPYC), summing to 6 s.", "Together these used 50 vCPU-minutes."]}}